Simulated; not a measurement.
{"property": "binding energies and charge levels of a defect pair", "host": "rutile GeO₂", "formula": "GeO2", "space_group": "P4_2/mnm", "defect": "Si on a site of Ge next to an interstitial H", "symbol": "Si_Ge–H_i", "method": "The defects' values and the gaps are calculated by DFT, and not measured. The main ones are the hybrid HSE06's, with PBE0's and r²SCAN's beside them where those were obtained. The program is the DFT code, a plane-wave PAW code, at 420 eV, with one mean-value k-point in each supercell. In every functional the cell is held at r²SCAN's lattice, and the host's sites and the distances between them are r²SCAN's. At each charge r²SCAN relaxed many starts in the small cell (sites, bonds made or broken, spins and random moves), and the best of those in the main cell. HSE06 then relaxed the best few at the charges that might be stable, with further starts where a carrier might settle on one atom. PBE0, whose gap is wider, relaxed HSE06's lowest states again. Charged cells have Kumagai and Oba's correction (Phys. Rev. B 89, 195205), by our own code, with the static permittivity. Band edges are the perfect crystal's in the same functional, a hybrid's from a coarse mesh plus r²SCAN's change to a fine one, and they aren't shifted to the measured gap. As a check of the size, r²SCAN's lowest structures were relaxed again in the large cell. There is no spin–orbit coupling, dispersion term or vibrational energy. Each run's spin is collinear and fixed. Open shells with no net spin were tried only on dangling bonds in a covalent crystal, or where some moments had turned over by themselves. Holes on separate anions were mostly tried only with parallel spins, so their net spin is undecided.", "known_error": "Against 60 measured levels of pairs, most of them in Si and none a deep one in an oxide, this method's HSE06 missed by 0.09 eV on average and by at most 0.42, so close levels or spins may be in the wrong order, and 14 of the 60 came out metastable or at or beyond a band's edge. Against 18 measured binding energies HSE06 missed by 0.21 eV on average and by at most 0.74, nearly always binding too strongly. Other functionals' values weren't checked against measurements. Levels in wide-gap oxides and nitrides are probably less sure, since they move with the share of exact exchange. The large cell moved about 95% of r²SCAN's levels and bindings by 0.09 eV or less, though it tends to move a layered host's further. Searching 61 defects again, with three times the random moves, found a lower state in HSE06 for 5 of them, by 0.2 to 0.5 eV, and at 7 of 183 stable charges.", "definitions": "The two parts are nearest neighbours of their kinds of site, and an interstitial lies beside its partner or on an atom beside it. A binding energy is the separate parts' energy less the pair's, so it's positive where they attract. At a fixed charge the parts share it in the cheapest way that their counted states allow, which may leave a hole (h⁺) or an electron (e⁻) to the crystal. At a given Fermi level each has its own stable charge, and electrons come and go at that level. A neutral defect is the lowest of its neutral state and its charged ones with their carriers given to the crystal, at the band's edge or self-trapped. Each charge has the lowest sites, shape and spin that were found for it, so a level may join states on unlike sites. Levels are thermodynamic. Stable charges, structures and unlabelled values are HSE06's. A level at or just beyond an edge is of a localised state, and may lie inside the real gap, above all where HSE06's is too narrow. Another functional's values are for the same charges, from its own valence band, and may lie outside its own gap. They're left out where no such state was obtained in it, or its lowest isn't counted. A state isn't counted if a carrier has over 30% of its weight spread on the far half of the atoms, so shallow, hydrogen-like levels are missing, and such a donor or acceptor shows as charged across the gap. Nor is one in which the host breaks down at an extreme charge, by joining its anions with more holes than the parts bring or by further atoms leaving their sites, though most that have a milder charge's shape do count, as do most pairs with v_O at +2. Such states weren't searched in full. A state's energy is its cell's less the perfect cell's, with its electrons exchanged at the valence band's top and no reservoir for its atoms. Its nearest atoms are in Å from its middle. An atom's moment is the spin in its share of the cell, which can be a neighbour's dangling bond's. A small v is a vacancy.", "notes_with_values_in_HSE06_unless_they_name_another_method": [], "band_gap_eV": {"HSE06": 3.74, "PBE0": 4.47, "r2SCAN": 2.52}, "binding_energies": {"at_fixed_charge": [{"reaction": "Si_Ge(0) + H_i(+1) → Si_Ge–H_i(+1)", "binding_eV": {"HSE06": 0.14, "PBE0": 0.14, "r2SCAN": 0.13, "r2SCAN_in_the_large_cell": 0.13}}], "by_fermi_level_in_HSE06": [{"fermi_level": "the valence band's top", "reaction": "Si_Ge(0) + H_i(+1) → Si_Ge–H_i(+1)", "binding_eV": {"HSE06": 0.14}}, {"fermi_level": "mid-gap", "reaction": "Si_Ge(0) + H_i(+1) → Si_Ge–H_i(+1)", "binding_eV": {"HSE06": 0.14}}, {"fermi_level": "the conduction band's bottom", "reaction": "Si_Ge(0) + H_i(+1) → Si_Ge–H_i(+1)", "binding_eV": {"HSE06": 0.14}}], "between_neutral_defects_in_HSE06": {"binding_eV": {"HSE06": 0.14}, "with_their_carriers_in_the_crystal": ["Si_Ge–H_i(+1)", "H_i(+1)"]}}, "stable_charges_in_HSE06": [1], "charge_transition_levels": [], "parts_alone": {"Si_Ge": {"stable_charges_in_HSE06": [0], "charge_transition_levels": []}, "H_i": {"stable_charges_in_HSE06": [1], "charge_transition_levels": []}}, "states": [{"method": "HSE06", "charge": 1, "stable_for_fermi_levels_eV": [0.0, 3.74], "net_spin_μB": 0, "structure": "One H lies between the sites, with 1 O at 0.98 Å. One Si lies on a 6-fold site of Ge, with 6 O at 1.71 to 2.05 Å. Those two atoms are 2.25 Å apart.", "energy_eV": {"HSE06": 3638.406}, "of_which_Kumagai_Oba_correction_eV": 0.102, "nearest_atoms": ["H -1.09 0.27 0.00", "Si 1.09 -0.27 0.00", "O -0.49 1.04 0.00", "O 2.29 -1.49 0.00", "O 1.77 0.67 1.34", "O 1.76 0.67 -1.34", "O 0.14 -1.00 -1.34", "O 0.14 -1.00 1.34", "O -2.09 -1.43 0.00", "O -2.64 0.72 -1.43", "O -2.64 0.72 1.43", "Ge -1.32 2.11 -1.49", "Ge -1.32 2.11 1.49", "Ge -3.55 -0.14 0.00"], "next_state_found": {"method": "HSE06", "higher_by_eV": {"HSE06": 0.1}, "net_spin_μB": 0, "structure": "One H lies between the sites, with 1 O at 0.99 Å. One Si lies on a 6-fold site of Ge, with 6 O at 1.77 to 1.90 Å. Those two atoms are 2.44 Å apart."}}], "search": {"charges_tried": [-1, 0, 1], "r2SCAN_relaxations_in_the_small_cell": 194, "r2SCAN_relaxations_in_the_main_cell": 12, "HSE06_relaxations": 3}, "host_crystal": {"lattice": "relaxed in r²SCAN", "primitive_cell_Å": ["0.0000 0.0000 2.8698", "4.4105 0.0000 0.0000", "0.0000 4.4105 0.0000"], "atoms_Å": ["Ge 0.0000 0.0000 0.0000", "Ge 2.2052 2.2052 1.4349", "O 1.3496 1.3496 0.0000", "O 3.0609 3.0609 0.0000", "O 0.8556 3.5549 1.4349", "O 3.5549 0.8556 1.4349"], "static_permittivity_in_r2SCAN_xx_yy_zz": [14.1, 14.1, 10.4], "supercells": {"small": {"atoms": 84, "nearest_image_Å": 9.7}, "main": {"atoms": 144, "nearest_image_Å": 12.3, "matrix": [[3, 0, 2], [-3, 2, 0], [-3, 0, 2]], "k_point": [0.23, -0.23, 0.25]}, "large": {"atoms": 360, "nearest_image_Å": 16.4}}}, "run_times": ["search of many r²SCAN relaxations, four at a time, in the small cell, 6 runs (84 to 85 atoms): 782 to 1,193 s each on 16 vCPUs (AMD EPYC).", "r²SCAN relaxation, in the main cell, 13 runs: 38 to 204 s each on 8 vCPUs (AMD EPYC, Intel Xeon).", "HSE06 band edges, in the primitive cell (6 atoms): 9 s on 32 vCPUs (AMD EPYC).", "r²SCAN band edges, in the primitive cell, 2 runs (6 atoms): 5 to 11 s each on 32 vCPUs (AMD EPYC).", "HSE06 relaxation, in the main cell, 4 runs: 5 to 6 s each on one H100.", "r²SCAN relaxation, in the large cell, 2 runs: 5 to 6 s each on one H100.", "PBE0 relaxation, in the main cell, 2 runs: 5 to 6 s each on one H100.", "PBE0 band edges, in the primitive cell (6 atoms): 12 s on 32 vCPUs (AMD EPYC)."]}